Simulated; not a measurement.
{"formula": "V3Ir", "space_group": "Pm-3n", "property": "shifts of the vibrations at Γ with pressure", "method": {"name": "harmonic modes at Γ, from force constants by perturbation theory in r²SCAN, in cells with 2% less and more volume, with the shape and atoms relaxed", "program": "The DFT code, with our own scripts for the modes and their slopes", "known_error": "In our only test on a metal, Sb, the slope was nearly twice the measured one, while in 14 insulators without moments, half of 62 measured slopes, all under 10 cm⁻¹ per GPa, were met within 0.4."}, "notes": ["A Grüneisen parameter is −d ln ν/d ln V, and a slope is that times the frequency over the bulk modulus, both at zero pressure and 0 K.", "In our tests, two codes' Grüneisen parameters differed by up to 0.15 for lines above 170 cm⁻¹, and mostly by up to 0.4 for those from 90 to 150, and none under 90 was compared. For a line near 90 cm⁻¹ that pressure softens fast, they were −5.9 and −4.4.", "The k-points can move a metal's low modes far: in our tests a denser mesh raised one by half in one metal, and made a large imaginary one real in another.", "The values leave out spin–orbit coupling."], "caution": "Some of these results are doubtful; see the notes after them.", "structure": {"cell": {"a": 4.756}, "sites": [["V", "6c", 0.25, 0, 0.5], ["Ir", "2a", 0, 0, 0]], "relaxed_in": "r²SCAN", "starting_structure": "a measured one from the Crystallography Open Database"}, "values": {"highest_mode_slope_cm-1_per_GPa": 2.0, "highest_mode_gruneisen_parameter": 1.52, "least_gruneisen_parameter_of_modes_from_50_cm-1": 1.1, "modes": [{"frequency_cm-1": 139, "symmetry": "T2u", "allowed_in": "neither Raman nor infrared", "gruneisen_parameter": 1.1, "slope_cm-1_per_GPa": 0.6, "kinetic_energy_and_motion": "Ir 94%"}, {"frequency_cm-1": 171, "symmetry": "T1u", "allowed_in": "infrared", "gruneisen_parameter": 1.5, "slope_cm-1_per_GPa": 1.0, "kinetic_energy_and_motion": "V 94%"}, {"frequency_cm-1": 211, "symmetry": "T1u", "allowed_in": "infrared", "gruneisen_parameter": 2.3, "slope_cm-1_per_GPa": 1.9, "kinetic_energy_and_motion": "V 61%, Ir 39%"}, {"frequency_cm-1": 251, "symmetry": "T1g", "allowed_in": "neither Raman nor infrared", "gruneisen_parameter": 1.2, "slope_cm-1_per_GPa": 1.2, "kinetic_energy_and_motion": "V 100%"}, {"frequency_cm-1": 293, "symmetry": "T2u", "allowed_in": "neither Raman nor infrared", "gruneisen_parameter": 2.03, "slope_cm-1_per_GPa": 2.3, "kinetic_energy_and_motion": "V 94%"}, {"frequency_cm-1": 298, "symmetry": "T2g", "allowed_in": "Raman", "gruneisen_parameter": 1.27, "slope_cm-1_per_GPa": 1.5, "kinetic_energy_and_motion": "V 100%"}, {"frequency_cm-1": 338, "symmetry": "Eg", "allowed_in": "Raman", "gruneisen_parameter": 1.77, "slope_cm-1_per_GPa": 2.3, "kinetic_energy_and_motion": "V 100%"}, {"frequency_cm-1": 347, "symmetry": "A2g", "allowed_in": "neither Raman nor infrared", "gruneisen_parameter": 1.52, "slope_cm-1_per_GPa": 2.0, "kinetic_energy_and_motion": "V 100%"}], "bulk_modulus_GPa": 257}, "ground_state": {"method": "r²SCAN", "program": "dft", "energy_above_hull_meV_per_atom": 0, "magnetic_order": "none"}, "notes_on_the_results": {"notes": ["If it's really a metal, free electrons largely hide the infrared lines.", "A separate calculation of its harmonic spectrum, by frozen waves, found no imaginary mode at its own wavevectors.", "The remaining notes are on the crystal's structure and ground state.", "Learned potentials relaxed some other structures of this formula and put them higher, and DFT didn't calculate them, so one may still be lower."]}, "run_times": {"this_property": ["r²SCAN relaxation in a fixed cell, 3 runs (8 atoms, 864 k-points, 1 step): 12 to 16 s each on 4 vCPUs, summing to 41 s.", "r²SCAN DFPT Γ-point phonons with their ground state, 3 runs (8 atoms, 864 k-points): 1.7 to 3.1 min each on 16 vCPUs, summing to 6.8 min.", "Together these used 1.9 vCPU-hours."]}}